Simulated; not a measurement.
{"title": "First ligand exchange, on hydroxylated wurtzite ZnO(0001), with 5.6 bridging OH per nm²: SiCl₄ binds at O–H and loses Cl as HCl", "sort": "first ligand exchange", "process": "Steps of this sort occur in a precursor's half-cycle of atomic layer deposition. These molecules and this surface are one of many combinations that were calculated for comparison, and need not be a working process.", "equation": "O–H* + SiCl₄ → O–SiCl₃* + HCl", "notation": "A star marks what is bound to the surface.", "surface": "hydroxylated wurtzite ZnO(0001), with 5.6 bridging OH per nm²", "molecules": ["SiCl₄, silicon tetrachloride", "HCl, hydrogen chloride"], "series": [{"series": "on several surfaces: SiCl₄ binds at X–H and loses Cl as HCl", "what_changes": "the surface", "here": "hydroxylated wurtzite ZnO(0001), with 5.6 bridging OH per nm²"}, {"series": "on hydroxylated wurtzite ZnO(0001), with 5.6 bridging OH per nm²: MCl₄ binds at O–H and loses Cl as HCl", "what_changes": "the central atom M", "here": "Si"}, {"series": "on hydroxylated wurtzite ZnO(0001), with 5.6 bridging OH per nm²: a precursor of Si binds at O–H and loses Cl as HCl", "what_changes": "the rest of the precursor", "here": "SiCl₄"}], "method": {"slab": "The slab was cut from the bulk crystal, with 4 bilayers, of which the lowest 2 are held. It has one OH for every two top Zn, at places that were sought with the learned potential PET-MAD and ranked in r²SCAN+rVV10. Its back has H on half of the O, which fills its bands. The cell has r²SCAN+rVV10's own lattice constants. The slab is undoped, so the field of the crystal's spontaneous polarisation isn't screened by carriers. For this record DFT relaxed all but the 54 held atoms of the slab's 114 (Zn₄₈H₁₂O₅₄), in a periodic cell of 11.17 by 11.17 Å at 120° (1.08 nm²) that is 27.5 Å high. Any DFT that went into making the slab beforehand, as for its lattice constants, was done in our DFT code, another plane-wave PAW code.", "dft": "Plane-wave PAW DFT in VASP 6.6.1, with a cutoff of 500 eV, the Γ point alone, Gaussian smearing of 0.01 eV and a dipole correction. Each gas is one molecule in a box, at the same cutoff. The PAW datasets are VASP's Cl_h, H_GW, O_GW_new, Si and Zn_GW, whose projectors are applied in real space on slabs. Structures were converged on r²SCAN+rVV10's own forces, to 0.03 eV/Å unless a doubt says otherwise, by our optimiser, in which a learned potential only chooses the next point. Each energy is then a single point from a fresh start, with its total moment held at a whole number. Where a closed shell on a slab had orbitals that polarise easily, or a narrow gap, a start with opposed moments was tried too, and a triplet if that won, if the gap was narrow or, in r²SCAN+rVV10, if one atom had filled and empty levels close together. A molecule with a small gap was tried at other total moments. Other methods began from r²SCAN+rVV10's moments, and on a slab kept an open shell's total. The lowest state is given, and that search can miss a lower one. The values in HSE06-D3(BJ), rev-vdW-DF2 and RPBE are such single points on r²SCAN+rVV10's structures, and not those methods' own minima or saddles. RPBE has no dispersion term, so can put a state that dispersion binds, as it does a large adsorbed molecule, far too high. Short launches in RPBE start each run, seed its spins, and print the charges of r²SCAN+rVV10's orbitals, which they then hold still. Their energies and forces, of which VASP can warn, aren't used.", "search": "Paths were searched with the potential PET-MAD (PET-MAD-S 1.6, learned from r²SCAN without spin), with D3(BJ) added. From 8 choices of reacting atoms it relaxed 224 poses with the bonds half made, tried to climb from 41 of them to saddles, and drove the bonds from 52 other starts, and found 3 paths, repeats included. The choices were of these sorts: at an OH bonded to three Zn, with that group's own hydrogen; at an OH bonded to three Zn, with the proton of a neighbour, an OH bonded to three Zn; at an O atom bonded to four Zn, with the proton of a neighbour, an OH bonded to three Zn. A second learned potential made 97 further searches for saddles and relaxed 200 poses of the adsorbed gas. One of the lowest paths was then tried in DFT. Each saddle has a negative curvature in DFT, and was followed down on both sides. A lower path, or another reaction altogether, may exist. Any barrier between the gas and the path's start wasn't searched for in DFT.", "zero_point_terms": "They are harmonic, from the vibrations of 14 atoms at and around the reacting bonds, with all the others held. Each is for r²SCAN+rVV10's own states, and needn't suit a method whose value is between others. DFT's are from central differences of 0.03 Å, which soften the turning of an X–H, so that a free H₂'s or HF's reads up to about 200i cm⁻¹. "}, "known_errors": ["This sort of step missed our check against measurements. Against 4 measured apparent activation energies, of silanes with silica's OH and of water with Al–CH₃, with zero-point terms added, r²SCAN+rVV10 was off by 0.27 eV on average (31% of their mean size), and too low in 2. On the same structures the error was 0.26 eV (30%) in HSE06-D3(BJ), 0.28 eV (33%) in rev-vdW-DF2, 0.48 eV (56%) in RPBE. Of 5 differences over 0.3 eV between those cases, r²SCAN+rVV10 had the right sign in 3, and was off by 0.45 eV (55%) on average. One reference was measured in supercritical CO₂, and one is our slope through two measured rates. No barrier of a metal precursor, or on a nitride, was checked. As a rough test of energies, one molecule's ligand exchanges in r²SCAN+rVV10 released this share of a whole cycle's measured heat, which includes the film's condensation: 72% for Al₂O₃. These checks, and any counts of repeated searches, are from calculations in our DFT code, another code. On our DFT code's structures for 81 cases, VASP's barriers and energies differed from that code's by a mean 0.016 eV in r²SCAN+rVV10 (1.4% of their mean size), by 0.009 eV or less in HSE06-D3(BJ) and RPBE (under 1%), and by 0.031 eV in rev-vdW-DF2 (3%). In the 38 quickest of 64 cases that were repeated whole, r²SCAN+rVV10's values differed by a median 0.013 eV (1%). But three of those searches ended with another path or site, and had values up to fourfold, or 1.5 eV, apart.", "In 97 random steps of this kind, searched with one potential, a second search with twice the tries found a path more than 0.1 eV lower, or one with no barrier, in 16, where barriers averaged 0.9 eV. Three slower ones hadn't ended, and neither search can find a mechanism that wasn't among its routes.", "In our DFT code, a finer k-mesh moved barriers and reaction energies by under 0.01 eV on average (under 1%), and by 0.17 eV at most.", "Energies are electronic ones, extrapolated to no smearing, with no zero-point, thermal or entropy terms and no spin–orbit coupling. They hold for this slab and coverage, and the slab's size wasn't varied for this case."], "doubts": ["Some of these results are doubtful; see the notes after them."], "reacting_bonds": {"site_and_mechanism": "at an OH bonded to three Zn, with the proton of a neighbour, an OH bonded to three Zn", "bonds_to_form": ["H109–Cl116", "Si115–O106"], "bonds_to_break": ["O103–H109", "Si115–Cl116"]}, "outcome": "One saddle was found on the path. After that the atoms had to be dragged into the product's bonding, and fell out of it when they were let go, so the path's end is no minimum. The path's end lies 0.22 eV above the saddle, so the whole step needs more than its barrier. The path's largest rise is from intermediate 1 to the products apart.", "values": [{"quantity": "barrier, for a part of the step", "definition": "The energy of the saddle less that of the adsorbed complex. The path itself starts 0.19 eV above the latter, and no barrier between those two was calculated.", "eV": {"r²SCAN+rVV10": 0.46, "HSE06-D3(BJ)": 0.5, "rev-vdW-DF2": 0.48, "RPBE": 0.35}, "agreement": "The slab's 3 methods with dispersion span 0.04 eV, or 9% of r²SCAN+rVV10's value.", "zero_point_term_to_add_eV": {"r²SCAN+rVV10": -0.01}}, {"quantity": "saddle's energy from the gas, for a part of the step", "definition": "The energy of the saddle less that of the reactants apart. It's negative where the saddle lies below the gas's level.", "eV": {"r²SCAN+rVV10": -1.39, "HSE06-D3(BJ)": -1.52, "rev-vdW-DF2": -1.14, "RPBE": 0.06}, "agreement": "The slab's 3 methods with dispersion agree on the sign, and span 0.38 eV, or 27% of r²SCAN+rVV10's value. RPBE, without dispersion, has the opposite sign to r²SCAN+rVV10.", "zero_point_term_to_add_eV": {"r²SCAN+rVV10": 0.05}}, {"quantity": "largest rise", "definition": "Each method's own largest rise from one state to a later one, between the reactants and the products, among the states that it calculated. In r²SCAN+rVV10 it's from intermediate 1 to the products apart.", "eV": {"r²SCAN+rVV10": 1.4, "HSE06-D3(BJ)": 1.42, "rev-vdW-DF2": 1.25, "RPBE": 0.76}, "agreement": "The slab's 3 methods with dispersion span 0.17 eV, or 12% of r²SCAN+rVV10's value.", "zero_point_term_to_add_eV": {"r²SCAN+rVV10": -0.12}}, {"quantity": "adsorption energy", "definition": "The energy of the adsorbed complex less that of the reactants apart. It's negative where the gas binds, before it reacts. Places near the reacting sites were searched, and DFT also began from the lowest pose of a separate search over the whole face.", "eV": {"r²SCAN+rVV10": -1.85, "HSE06-D3(BJ)": -2.02, "rev-vdW-DF2": -1.62, "RPBE": -0.29}, "agreement": "The slab's 3 methods with dispersion agree on the sign, and span 0.40 eV, or 22% of r²SCAN+rVV10's value. RPBE, without dispersion, has the same sign as r²SCAN+rVV10.", "zero_point_term_to_add_eV": {"r²SCAN+rVV10": 0.06}}, {"quantity": "reaction energy", "definition": "The energy of the products apart less that of the reactants apart. It's negative where the step releases energy. The surface after was relaxed from this path's end, and may not be in its lowest form.", "eV": {"r²SCAN+rVV10": -1.11, "HSE06-D3(BJ)": -1.23, "rev-vdW-DF2": -0.93, "RPBE": -0.26}, "agreement": "The slab's 3 methods with dispersion agree on the sign, and span 0.30 eV, or 27% of r²SCAN+rVV10's value. RPBE, without dispersion, has the same sign as r²SCAN+rVV10.", "zero_point_term_to_add_eV": {"r²SCAN+rVV10": -0.1}}, {"quantity": "reaction energy to the lowest product found", "definition": "The same equation's energy, to the lowest product of a separate search over sites and conformers, which a learned potential proposed and DFT relaxed. No path to that product was calculated. This case's series take this value. Its route or site, before it relaxed: at an OH bonded to three Zn, with that group's own hydrogen. In it O106 is bonded to Si115 and Zn102; Si115 is bonded to O106, Cl118, Cl117 and Cl119.", "eV": {"r²SCAN+rVV10": -1.28, "HSE06-D3(BJ)": -1.42, "rev-vdW-DF2": -1.11, "RPBE": -0.46}, "agreement": "The slab's 3 methods with dispersion agree on the sign, and span 0.31 eV, or 24% of r²SCAN+rVV10's value. RPBE, without dispersion, has the same sign as r²SCAN+rVV10."}], "notes": ["Where two minima follow each other on the path, the saddle between them wasn't located. They can differ in conformation or in bonding.", "No rate is given, since the barrier or the vibrations that were calculated don't support one.", "HSE06-D3(BJ)'s exact exchange is on VASP's coarser grid (PRECFOCK = Fast). "], "states": {"about": "All of these are r²SCAN+rVV10's, unless a key names another method. An atom's number is its place in the cell, and a bonded neighbour is any atom within about 1.3 times the sum of the covalent radii, which at a saddle can be a mere contact. Energies count from the surface before the step, with any arriving gas far away. An imaginary wavenumber is from DFT's curvature along a direction that the optimiser's model gave, so its size is roughly a lower limit. Stiff vibrations are the harmonic ones above 1300 cm⁻¹, of the atoms around the reacting bonds alone. A slab's gap and edges are those of the whole thin slab at its k-points, surface states and underside included, so they aren't the material's own. Where a molecule has no bound empty level, its LUMO is a state of its box. The dipole is the whole cell's, and is positive where its positive end is on top. Bader's charges are from VASP's smooth valence density, in basins that critic2 found, and in tests lay up to 0.23 e from those of our DFT code (about 6% of Si's, and 10% of H's). ", "in_order": [{"state": "the surface before the step", "is": "a minimum", "lengths_Å": {"O103–H109": 0.96}, "stiff_vibrations_per_cm": [3816, 3816], "bonded_neighbours_Å": {"O103": "H109 0.96, Zn97 2.10, Zn92 2.20, Zn95 2.20", "O106": "H112 0.96, Zn102 2.10, Zn92 2.20, Zn94 2.21", "H109": "O103 0.96"}, "bader_charges_e": {"O103": -1.3, "O106": -1.3, "H109": 0.6}, "gap_eV": {"r²SCAN+rVV10": 1.53, "HSE06-D3(BJ)": 2.82}, "band_edges_from_the_vacuum_eV": {"r²SCAN+rVV10": {"highest_filled": -4.21, "lowest_empty": -2.68}, "HSE06-D3(BJ)": {"highest_filled": -4.97, "lowest_empty": -2.15}}, "dipole_e_Å": 0.35}, {"state": "the arriving gas", "is": "a molecule of SiCl₄", "lengths_Å": {"Si115–Cl116": 2.02}, "bonded_neighbours_Å": {"Si115": "Cl117 2.02, Cl119 2.02, Cl118 2.02, Cl116 2.02", "Cl116": "Si115 2.02"}, "bader_charges_e": {"Si115": 2.91, "Cl116": -0.73}, "homo_lumo_gap_eV": {"r²SCAN+rVV10": 7.12, "HSE06-D3(BJ)": 7.92}}, {"state": "the adsorbed complex", "is": "a minimum off the path, the lowest that was found with the gas whole, which may lie at another site", "energy_eV": -1.85, "lengths_Å": {"Si115–Cl116": 2.06, "Si115–O103": 1.69, "Cl117–Zn95": 2.73}, "stiff_vibrations_per_cm": [1370, 2635, 3786], "bonded_neighbours_Å": {"Zn95": "O88 1.98, O81 2.00, O83 2.05, O107 2.15, Cl117 2.73", "O103": "H109 1.02, Si115 1.69, Zn97 2.05", "Si115": "O103 1.69, Cl116 2.06, Cl119 2.16, Cl118 2.19, Cl117 2.24", "Cl116": "Si115 2.06", "Cl117": "Si115 2.24, Zn95 2.73"}, "bader_charges_e": {"Zn95": 1.3, "O103": -1.48, "Si115": 2.92, "Cl116": -0.74, "Cl117": -0.73, "sum over the atoms from the gas": -0.02}, "gap_eV": {"r²SCAN+rVV10": 1.61, "HSE06-D3(BJ)": 2.92}, "dipole_e_Å": -0.76, "other_bonds_since_the_reactants": "Zn95–Cl117 and O103–Si115 formed, and Zn92–O103, Zn94–O106 and Zn95–O103 parted"}, {"state": "the path's start", "is": "a minimum", "energy_eV": -1.66, "lengths_Å": {"H109–Cl116": 2.36, "Si115–O106": 1.66, "O103–H109": 0.97, "Si115–Cl116": 2.19}, "other_bonds_since_the_reactants": "Zn94–Cl119 formed, and Zn92–O106 and Zn102–O106 parted"}, {"state": "the saddle", "is": "a saddle", "energy_eV": -1.39, "lengths_Å": {"H109–Cl116": 2.17, "Si115–O106": 1.64, "O103–H109": 0.98, "Si115–Cl116": 2.77}, "angles_deg": {"O103–H109–Cl116": 152, "Si115–Cl116–H109": 94, "Cl116–Si115–O106": 73}, "stiff_vibrations_per_cm": [3122, 3510], "bonded_neighbours_Å": {"O103": "H109 0.98, Zn97 2.04, Zn92 2.09, Zn95 2.19", "O106": "H112 1.00, Si115 1.64, Zn94 2.25", "H109": "O103 0.98", "Si115": "O106 1.64, Cl118 2.02, Cl117 2.06, Cl119 2.12", "Cl116": "none"}, "bader_charges_e": {"O103": -1.31, "O106": -1.49, "H109": 0.65, "Si115": 2.95, "Cl116": -0.73}, "gap_eV": {"r²SCAN+rVV10": 1.6, "HSE06-D3(BJ)": 2.91}, "dipole_e_Å": -0.73, "other_bonds_since_the_reactants": "Zn92–O106 and Zn102–O106 parted"}, {"state": "intermediate 1", "is": "a minimum", "energy_eV": -2.52, "lengths_Å": {"H109–Cl116": 3.35, "Si115–O106": 1.6, "O103–H109": 0.96, "Si115–Cl116": 4.05}, "stiff_vibrations_per_cm": [2676, 3799], "bonded_neighbours_Å": {"O103": "H109 0.96, Zn97 2.08, Zn92 2.12, Zn95 2.30", "O106": "H112 1.02, Si115 1.60", "H109": "O103 0.96", "Si115": "O106 1.60, Cl118 2.02, Cl119 2.03, Cl117 2.04", "Cl116": "Zn102 2.34"}, "bader_charges_e": {"O103": -1.3, "O106": -1.51, "H109": 0.61, "Si115": 3.0, "Cl116": -0.69}, "gap_eV": {"r²SCAN+rVV10": 1.6, "HSE06-D3(BJ)": 2.91}, "dipole_e_Å": -0.16, "other_bonds_since_the_reactants": "Zn102–Cl116 formed, and Zn92–O106 and Zn102–O106 parted"}, {"state": "the path's end", "is": "no minimum, but the point to which the atoms were dragged", "energy_eV": -1.16, "lengths_Å": {"H109–Cl116": 1.59, "Si115–O106": 1.61, "O103–H109": 1.3, "Si115–Cl116": 4.08}, "other_bonds_since_the_reactants": "Zn102–Cl116 formed, and Zn92–O106, Zn95–O103 and Zn102–O106 parted"}, {"state": "the surface after the step", "is": "a minimum", "lengths_Å": {"Si115–O106": 1.57}, "stiff_vibrations_per_cm": [3810], "bonded_neighbours_Å": {"O103": "H112 0.96, Zn97 2.05, Zn95 2.21, Zn92 2.21", "O106": "Si115 1.57, Zn92 2.23, Zn94 2.23", "Si115": "O106 1.57, Cl118 2.04, Cl117 2.07, Cl119 2.07"}, "bader_charges_e": {"O103": -1.3, "O106": -1.5, "Si115": 2.98}, "gap_eV": {"r²SCAN+rVV10": 1.59, "HSE06-D3(BJ)": 2.9}, "band_edges_from_the_vacuum_eV": {"r²SCAN+rVV10": {"highest_filled": -5.2, "lowest_empty": -3.61}, "HSE06-D3(BJ)": {"highest_filled": -6.02, "lowest_empty": -3.12}}, "dipole_e_Å": -0.24, "other_bonds_since_the_reactants": "O103–H112 formed, and Zn102–O106 and O106–H112 parted"}, {"state": "the leaving gas", "is": "a molecule of HCl", "lengths_Å": {"H109–Cl116": 1.28}, "stiff_vibrations_per_cm": [2975], "bonded_neighbours_Å": {"H109": "Cl116 1.28", "Cl116": "H109 1.28"}, "bader_charges_e": {"H109": 0.29, "Cl116": -0.29}, "homo_lumo_gap_eV": {"r²SCAN+rVV10": 7.8, "HSE06-D3(BJ)": 8.31}}]}, "structures": {"about": "Positions in Å of the reacting groups and the atoms that hold them, with the vacuum along +z. The slab is periodic in its plane, so two bonded atoms may be printed a cell apart. The minima and saddles are r²SCAN+rVV10's.", "the path's start": "Zn92 0.80 8.16 15.45; Zn94 0.83 4.70 15.62; Zn95 0.71 11.30 15.60; Zn97 -1.84 9.62 15.37; O103 -0.23 9.55 16.67; O106 0.05 6.22 17.57; H109 -0.26 9.43 17.63; H112 -0.75 6.73 17.73; Si115 1.20 6.64 18.70; Cl116 -0.11 8.15 19.60; Cl117 2.64 8.03 18.10; Cl118 1.51 5.65 20.47; Cl119 2.49 4.94 17.64", "the saddle": "Zn92 0.80 8.18 15.46; Zn94 0.77 4.70 15.60; Zn95 0.71 11.29 15.61; Zn97 -1.83 9.61 15.39; O103 -0.20 9.59 16.63; O106 0.22 5.79 17.48; H109 -0.35 9.29 17.55; H112 -0.59 6.35 17.69; Si115 1.33 6.24 18.60; Cl116 -0.93 7.79 19.01; Cl117 2.35 7.98 18.22; Cl118 1.16 5.78 20.56; Cl119 2.78 4.82 18.00", "the surface after the step": "Zn92 0.74 8.04 15.59; Zn94 0.75 4.80 15.58; Zn95 0.68 11.26 15.61; Zn97 -1.86 9.63 15.37; O103 -0.31 9.63 16.72; O106 0.23 6.42 17.03; H112 -0.41 9.59 17.67; Si115 1.18 6.42 18.28; Cl117 2.45 8.06 18.28; Cl118 0.24 6.41 20.08; Cl119 2.46 4.79 18.27"}, "notes_on_the_results": {"doubts": ["By the surface after the step, O106–H112 parted too. The equation doesn't show that, and the energies include it."]}, "run_times": ["search for the step's paths with the learned potential PET-MAD and D3(BJ) (119 atoms): 15,215 s on 16 vCPUs (AMD EPYC).", "first guesses at the step's saddles with the learned potential PET-MAD and D3(BJ) (119 atoms): 492 s on 16 vCPUs (AMD EPYC).", "searches for saddles and their ends with a learned potential, and not DFT, 2 runs (119 atoms): 40 to 854 s each on one shared H100.", "relaxations with a learned potential, and not DFT, 2 runs (117 to 119 atoms): 33 to 46 s each on one shared H100.", "checks of the proposed structures with the learned potential PET-MAD and D3(BJ), 2 runs (119 atoms): 27 to 45 s each on 8 vCPUs (AMD EPYC, Intel Xeon).", "r²SCAN+rVV10 relaxation in VASP, with the learned potential PET-MAD choosing the steps, 10 runs (114 to 119 atoms): 714 to 4,655 s each on 32 vCPUs (AMD EPYC, Intel Xeon).", "r²SCAN+rVV10 single point in VASP, after a rough start in RPBE, 14 runs (114 to 119 atoms): 500 to 1,809 s each on 32 vCPUs (AMD EPYC, Intel Xeon).", "r²SCAN+rVV10 relaxation of a molecule in VASP, with the learned potential PET-MAD choosing the steps, 2 runs (2 to 5 atoms): 71 to 163 s each on 8 vCPUs (AMD EPYC).", "r²SCAN+rVV10 single point of a molecule in VASP, after a rough start in RPBE, 2 runs (2 to 5 atoms): 91 to 116 s each on 8 vCPUs (AMD EPYC).", "r²SCAN+rVV10 search for saddles and their ends in VASP, with the learned potential PET-MAD choosing the steps (119 atoms): 37,767 s on 32 vCPUs (AMD EPYC).", "search for the lowest product with the learned potential PET-MAD and D3(BJ) (119 atoms): 359 s on 16 vCPUs (AMD EPYC).", "rev-vdW-DF2 single point in VASP, after a rough start in RPBE, 6 runs (114 to 119 atoms): 498 to 851 s each on 16 vCPUs (AMD EPYC, Intel Xeon).", "RPBE single point in VASP, after a rough start in RPBE, 6 runs (114 to 119 atoms): 428 to 650 s each on 16 vCPUs (AMD EPYC, Intel Xeon).", "HSE06-D3(BJ) single point in VASP, after a rough start in RPBE, 6 runs (114 to 119 atoms): 765 to 1,450 s each on 32 vCPUs (AMD EPYC).", "rev-vdW-DF2 single point of a molecule in VASP, after a rough start in RPBE, 2 runs (2 to 5 atoms): 44 to 49 s each on 8 vCPUs (AMD EPYC).", "RPBE single point of a molecule in VASP, after a rough start in RPBE, 2 runs (2 to 5 atoms): 21 to 23 s each on 8 vCPUs (AMD EPYC, Intel Xeon).", "HSE06-D3(BJ) single point of a molecule in VASP, after a rough start in RPBE, 2 runs (2 to 5 atoms): 36 to 42 s each on 8 vCPUs (AMD EPYC).", "r²SCAN+rVV10 force constants by finite differences in VASP, 5 runs (114 to 119 atoms): 11,671 to 17,703 s each on 32 vCPUs (AMD EPYC, Intel Xeon).", "r²SCAN+rVV10 force constants by finite differences in VASP, 2 runs (2 to 5 atoms): 327 to 1,068 s each on 8 vCPUs (AMD EPYC, Intel Xeon)."]}